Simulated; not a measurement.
{"formula": "ScMgSn", "space_group": "P4/nmm", "property": "relaxed structure and formation energy", "method": {"name": "r²SCAN", "program": "dft", "known_error": "On alloys and other crystals with few anions or none in our tests, it missed measured formation enthalpies by 0.05 eV per atom and volumes by 1.5% on average. Its competing phases and elements may have used any of our builds. Put on one zero, their energies agreed within 0.13 meV per atom in nine of ten, but about one magnetic run in fifty ended in another state."}, "notes": ["A learned potential took the relaxation's first steps, and DFT finished it. No distortion of lower symmetry was looked for, except any that an order of spins or orbitals brings, so the crystal may be unstable against one.", "The values with spin–orbit coupling rest on a further run, with no atom moved and the spins started along c. All the others leave it out.", "The hull is built from a list of measured and predicted phases of these elements, in the same method. Most of those were relaxed by a learned potential and then loosely by DFT, which in a few left the potential's cell as it was.", "In our tests the cohesive energies of 22 transition metals missed by 0.4 eV per atom on average, and a compound carries its elements' errors in proportion.", "The states at the Fermi level are averaged over about 0.1 eV.", "The formation energy is relative to hcp Sc (ferromagnetic in r²SCAN, unlike the real metal; the moments lower that metal by about 40 meV per Sc atom), hcp Mg and grey Sn.", "r²SCAN puts grey tin, the reference for Sn, about 0.1 eV per atom too far below white tin, the metal (against the real difference in Mehl et al., arXiv:2010.07168). So a metal's formation energy can be about 0.1 eV too high for each Sn atom, as our fit to measured intermetallics also finds, with a wide scatter. That changes its energy above the hull only where elemental Sn is a competing phase."], "caution": "Some of these results are doubtful; see the notes after them.", "structure": {"origin_choice": 2, "cell": {"a": 4.239, "c": 7.687}, "sites": [["Sc", "2c", 0.25, 0.25, 0.3498], ["Mg", "2a", 0.75, 0.25, 0], ["Sn", "2c", 0.25, 0.25, 0.7304]], "relaxed_in": "r²SCAN", "before_relaxation": {"source": "a calculated one from the Alexandria database", "space_group": "P4/nmm", "origin_choice": 2, "cell": {"a": 4.235, "c": 7.742}, "sites": [["Sc", "2c", 0.25, 0.25, 0.3514], ["Mg", "2a", 0.75, 0.25, 0], ["Sn", "2c", 0.25, 0.25, 0.7295]]}}, "values": {"formation_energy_eV_per_atom": -0.45, "energy_above_hull_meV_per_atom": 80, "cohesive_energy_eV_per_atom": 3.45, "band_gap_eV": 0.0, "states_at_fermi_level_per_eV_per_atom": 0.52, "unenhanced_sommerfeld_coefficient_mJ_per_K2_per_mol_of_atoms": 1.22, "density_g_per_cm3": 4.52, "volume_Å3_per_atom": 23.02, "magnetic_order": "antiferromagnetic", "kind_of_order_is_decided_in_this_method": true, "net_moment_μB_per_formula_unit": 0.0, "formation_energy_with_spin_orbit_eV_per_atom": -0.452, "band_gap_with_spin_orbit_eV": 0.0, "states_at_fermi_level_with_spin_orbit_per_eV_per_atom": 0.51, "dimensions_of_bonding": 3, "is_polar": false, "nearest_neighbours_Å": {"Sc–Sn": 2.93, "Mg–Sn": 2.96}, "neighbours": {"Sc": "5 Sn (1 at 2.93 and 4 at 3.06 Å) and 4 Mg at 3.42 Å", "Mg": "4 Sn at 2.96 Å, 4 Mg at 3.00 Å and 4 Sc at 3.42 Å", "Sn": "5 Sc (1 at 2.93 and 4 at 3.06 Å) and 4 Mg at 2.96 Å"}, "shortest_distances_of_other_pairs_Å": {"Sc–Sc": 3.78}, "lowest_mixture_of_other_formulas": [{"formula": "Sc5Sn3", "space_group": "P6_3/mcm", "share_of_atoms": 0.444, "formation_energy_eV_per_atom": -0.753, "structure_is_from": "the Materials Project"}, {"formula": "Mg2Sn", "space_group": "Fm-3m", "share_of_atoms": 0.333, "formation_energy_eV_per_atom": -0.26, "structure_is_from": "the Materials Project"}, {"formula": "ScMg2Sn", "space_group": "P4/mmm", "share_of_atoms": 0.222, "formation_energy_eV_per_atom": -0.404, "structure_is_from": "OQMD"}], "energy_above_that_mixture_meV_per_atom": 61}, "notes_on_the_results": {"notes": ["The crystal lies 80 meV per atom above another structure of this formula, one from our own calculations in space group I4/mmm. That structure has a formation energy of −0.531 eV per atom and 22.9 Å³ per atom, and is listed with 6 atoms in its primitive cell. On its own mesh of k-points, that structure's gap is zero in r²SCAN.", "Only some starts reach its moments, and DFT often gives such a metal moments that the real one lacks, so this one's may not be real."]}, "run_times": {"relaxation_and_ground_state": ["The learned potential PET-MAD, first guess at the structure, which DFT may not use (6 atoms): 12 s on 4 vCPUs (AMD EPYC).", "r²SCAN single point, 11 runs: from 6 s (6 atoms, 216 k-points, light settings) to 24 s (12 atoms, 144 k-points, spin-polarised, light settings) on 4 vCPUs (Intel Xeon), summing to 2.9 min.", "r²SCAN single point, 2 runs (12 atoms, spin-polarised): 11 s (108 k-points, light settings) and 15 s (324 k-points) on 16 vCPUs (Intel Xeon).", "r²SCAN relaxation (6 atoms, 294 k-points, 5 steps): 18 s on 4 vCPUs (Intel Xeon).", "r²SCAN relaxation (12 atoms, 324 k-points, spin-polarised, 5 steps): 29 s on 16 vCPUs (Intel Xeon).", "r²SCAN single point with band energies (12 atoms, 324 k-points, bands at 102 k-points, spin-polarised): 33 s on 16 vCPUs (Intel Xeon).", "r²SCAN single point with density of states (12 atoms, 98 k-points, 784-point k-mesh for the density of states, spin-polarised): 20 s on 16 vCPUs (Intel Xeon).", "r²SCAN+SOC single point with density of states (12 atoms, 98 k-points, 784-point k-mesh for the density of states): 81 s on 16 vCPUs (Intel Xeon).", "Together these used 64 vCPU-minutes."]}}